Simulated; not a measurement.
{"material": "amorphous SiO₂/largely crystalline HfO₂ with an oxide layer of Pm, at 3.6×10¹⁴ cations/cm²", "family": "thinner and thicker dipole layers between amorphous silica and largely crystalline hafnia", "design": {"dopant": "Pm", "codopant": null, "share": 50, "cations": 4}, "added_cations_1e14_per_cm2": {"Pm": 3.63}, "method": "Learned potentials made this structure. NEP89 quenched the two films, and PET-MAD relaxed them, and then, with every mass set to 25 u, melted the middle of the stack at 5000 K, held it at 3200 K for 4.5 ps, cooled it to 1400 K in 9 ps and then to 100 K, and relaxed it. r²SCAN in our DFT code at 500 eV (PAW, Γ point, dipole correction) then relaxed it for up to 12 steps, towards 0.12 eV/Å. Atoms tagged 0 stayed where the potentials put them, and those tagged 2 moved as one body. The undoped stacks' and crystalline oxides' values were calculated beforehand in our DFT code, with the same PAW files. A threshold shift is the vacuum step of a blank, which is the same stack with a layer of HfO₂, less this stack's. The learned potential is poor for open 4f shells, so it melted La in place of Pm, and only the DFT relaxation tells the two apart. There Pm is trivalent, with its 4f electrons held in the core, so their levels are left out of the gap. The blank's layer has as many cations as this one. What HSE06 adds to the blank is taken from a blank with eight. No cell was tested for whether bonds still join the silica to the hafnia.", "check_against_measurements": "At this dose the method failed its check. With La, Al and Y, mean shifts from the blank were 0.165 V off, where predicting no shift gives 0.166, though the three came out in the measured order. From the stack with no layer, which wasn't the check's zero, they were 0.05 V off. The measured values were interpolated or scaled from other doses, and the other elements and quantities are unchecked at this one. No measured shift was compared for Pm.", "limits": "There is no silicon channel, gate metal or fixed charge, and the layer was put at the interface by hand. The potentials have no explicit long-range electrostatics. PET-MAD's energies favour large dipoles more than r²SCAN's do, so it probably exaggerates differences between layers. The slab's free faces can set its gap. The melt's height is fixed by an assumed volume for each oxide, which the added thickness mostly repeats.", "note": "This is one small glass. Its step scatters from glass to glass by 0.6 to 1.2 V, depending on the layer, so only the mean of many is a prediction. A state's shares are as our DFT code divides it among the atoms, and another division would give other shares.", "caution": "Some of these results are doubtful; see the notes after them.", "zero_of_the_shifts": "The blank only adds HfO₂ to HfO₂, which should shift nothing, yet its vacuum step lies 0.21 ± 0.05 V from that of the stack with no layer, for an unknown cause. So the zero of these shifts is unsure by about that much, and those from the blank were mostly more negative than the measured ones.", "threshold_shift_of_all_cells_V": {"mean": -0.421, "standard_error": 0.082, "cells": 128, "mean_from_the_stack_with_no_layer": -0.207}, "r2SCAN": {"vacuum_step_hafnia_less_silica_eV": -2.133, "slab_gap_eV": 3.926, "highest_filled_state_shares": {"Si": 0.04, "O": 0.94, "Hf": 0.0, "Pm": 0.01}, "lowest_empty_state_shares": {"Si": 0.0, "O": 0.39, "Hf": 0.6, "Pm": 0.0}, "threshold_shift_V": 1.53, "largest_force_left_eV_per_angstrom": 0.098, "dopants": {"Pm": {"effective_coordination_number": 5.48, "oxygen_bond_angstrom": 2.362, "share_of_its_oxygens_on_Si": 0.67, "share_of_its_oxygens_on_Hf": 0.57}}, "Si_O_Si_bridges": 42, "oxygens_on_one_Si": 12, "O_O_bonds": 0}, "structure_from_the_learned_potentials": {"cell_angstrom": [10.5, 10.5, 28.0], "elements": "Si Si O O O O O Si O O Si O O O Si O O O Si O O Si Si O O O O Si O O O O Si O Si O Si O Si O O O O O Si O Si Si Si O O Si Si O O O O O O Si O O O O O Si O Si Si O Si O O O O Hf O Hf Hf Hf O O O O O O Hf Hf Hf O O O Hf Hf Hf O O O O O Hf O O O O Hf Hf O O Hf O Hf O O O Hf Hf O O O Hf Hf O O Hf O Hf Hf O Hf O Hf O O O O O O O O O O O O O Pm O O Pm O O O Pm Pm", "tags": "0001110101000000110010010001101100011110110111111000000001011011000101102221221221121121121221121121222211112222121212121211112221221111111122221111111111", "positions_angstrom": [[7.484, 8.54, 6.312], [7.099, 0.85, 6.301], [1.597, 6.34, 5.97], [0.821, 10.13, 14.707], [5.403, 4.335, 12.389], [9.443, 8.724, 11.687], [4.735, 9.194, 8.979], [2.203, 7.67, 11.461], [6.748, 2.186, 5.434], [0.384, 0.556, 11.072], [2.865, 2.581, 6.437], [6.34, 3.605, 7.545], [8.898, 7.745, 6.359], [1.711, 3.65, 6.0], [1.023, 4.974, 6.611], [5.766, 0.5, 7.2], [2.941, 4.687, 13.204], [7.918, 4.65, 11.889], [5.43, 6.338, 6.076], [4.28, 2.982, 5.797], [6.661, 2.5, 10.969], [6.027, 9.98, 8.451], [9.657, 0.68, 8.131], [9.929, 2.962, 11.562], [5.428, 6.012, 7.691], [2.886, 7.628, 7.927], [1.308, 4.886, 8.213], [3.895, 3.736, 12.195], [1.536, 6.55, 10.484], [9.919, 5.189, 6.42], [6.595, 0.2, 9.761], [10.144, 5.254, 12.897], [6.574, 5.019, 8.328], [10.076, 2.051, 8.925], [5.82, 3.424, 6.004], [1.638, 2.715, 10.263], [6.858, 0.918, 11.174], [3.555, 2.299, 12.781], [2.952, 6.24, 13.804], [6.456, 7.503, 5.646], [3.757, 1.132, 10.211], [9.944, 5.106, 10.168], [7.07, 8.876, 7.86], [3.392, 7.058, 12.443], [6.554, 4.072, 11.279], [6.359, 4.872, 9.891], [9.497, 4.542, 11.622], [0.743, 1.039, 15.433], [9.528, 10.089, 10.892], [3.097, 2.569, 8.036], [2.08, 8.963, 5.84], [1.762, 10.338, 6.671], [2.645, 7.499, 6.322], [8.332, 1.097, 7.32], [2.472, 10.2, 8.115], [7.482, 9.965, 5.5], [10.321, 6.966, 8.37], [2.786, 8.769, 10.406], [4.007, 6.961, 5.633], [0.591, 5.881, 9.332], [2.113, 1.962, 15.323], [2.395, 1.121, 5.916], [9.416, 10.019, 9.251], [3.788, 3.774, 10.543], [0.201, 0.15, 7.0], [9.241, 6.435, 7.249], [7.943, 5.784, 7.94], [0.211, 2.071, 10.447], [3.154, 8.936, 8.848], [1.462, 8.629, 12.496], [3.139, 2.504, 9.681], [5.884, 4.93, 5.348], [5.608, 4.131, 20.636], [5.61, 7.632, 20.629], [8.136, 0.638, 20.83], [8.292, 5.92, 17.287], [8.133, 7.636, 20.827], [4.352, 0.631, 22.213], [5.532, 0.68, 18.388], [9.601, 4.134, 22.225], [2.882, 7.628, 20.82], [3.728, 6.366, 15.23], [3.942, 7.97, 17.629], [0.361, 0.644, 20.632], [9.621, 5.892, 18.735], [1.417, 6.482, 14.28], [4.353, 4.129, 22.218], [6.378, 0.237, 14.538], [0.266, 7.729, 18.444], [5.641, 2.383, 22.593], [1.918, 4.243, 16.93], [0.357, 4.132, 20.642], [9.602, 7.634, 22.214], [5.568, 7.448, 18.538], [0.35, 4.221, 18.437], [3.202, 2.377, 22.648], [1.282, 9.433, 19.012], [8.696, 0.624, 17.187], [0.393, 9.386, 22.576], [3.625, 0.448, 17.835], [1.77, 9.382, 21.109], [0.359, 7.63, 20.631], [2.886, 0.634, 20.822], [3.203, 9.379, 22.634], [9.669, 4.476, 16.508], [10.258, 0.483, 18.626], [8.48, 2.55, 16.512], [7.169, 4.173, 16.992], [8.452, 5.889, 22.646], [9.605, 0.635, 22.216], [5.612, 0.642, 20.634], [1.766, 2.382, 21.122], [7.877, 9.436, 14.906], [5.641, 9.382, 22.58], [4.579, 2.764, 17.631], [7.018, 5.884, 21.118], [2.699, 2.217, 17.324], [8.133, 4.135, 20.839], [8.401, 0.6, 11.506], [3.203, 5.884, 22.644], [5.829, 4.062, 18.49], [7.02, 9.386, 21.117], [1.674, 2.548, 18.986], [1.503, 7.589, 16.861], [7.917, 9.21, 16.942], [6.742, 2.258, 18.972], [4.35, 7.629, 22.208], [1.765, 5.879, 21.121], [8.454, 9.385, 22.645], [2.886, 6.161, 17.148], [0.392, 5.886, 22.592], [7.017, 2.385, 21.124], [9.281, 9.195, 18.604], [6.811, 7.411, 16.985], [4.427, 10.152, 14.491], [1.651, 5.954, 18.933], [6.937, 5.848, 19.0], [6.504, 9.36, 18.916], [6.119, 10.394, 16.655], [7.146, 1.944, 15.162], [8.454, 2.384, 22.652], [5.641, 5.883, 22.585], [0.393, 2.381, 22.595], [2.882, 4.13, 20.836], [4.491, 5.586, 18.265], [2.996, 9.413, 16.109], [6.0, 0.382, 12.452], [9.324, 7.578, 16.638], [3.419, 0.178, 12.239], [9.659, 2.57, 18.369], [1.0, 0.711, 17.044], [10.03, 2.088, 15.184], [0.776, 4.168, 14.532], [10.146, 8.152, 13.771]]}, "structure_after_r2SCAN": {"cell_angstrom": [10.5, 10.5, 28.0], "elements": "Si Si O O O O O Si O O Si O O O Si O O O Si O O Si Si O O O O Si O O O O Si O Si O Si O Si O O O O O Si O Si Si Si O O Si Si O O O O O O Si O O O O O Si O Si Si O Si O O O O Hf O Hf Hf Hf O O O O O O Hf Hf Hf O O O Hf Hf Hf O O O O O Hf O O O O Hf Hf O O Hf O Hf O O O Hf Hf O O O Hf Hf O O Hf O Hf Hf O Hf O Hf O O O O O O O O O O O O O Pm O O Pm O O O Pm Pm", "tags": "0001110101000000110010010001101100011110110111111000000001011011000101102221221221121121121221121121222211112222121212121211112221221111111122221111111111", "positions_angstrom": [[7.484, 8.54, 6.312], [7.099, 0.85, 6.301], [1.597, 6.34, 5.97], [0.516, 9.956, 14.241], [5.407, 4.313, 12.366], [9.578, 8.697, 11.623], [4.735, 9.194, 8.979], [2.293, 7.477, 11.418], [6.748, 2.186, 5.434], [0.384, 0.622, 11.119], [2.865, 2.581, 6.437], [6.34, 3.605, 7.545], [8.898, 7.745, 6.359], [1.711, 3.65, 6.0], [1.023, 4.974, 6.611], [5.766, 0.5, 7.2], [2.846, 4.317, 12.878], [7.93, 4.611, 11.914], [5.43, 6.338, 6.076], [4.28, 2.982, 5.797], [6.692, 2.469, 11.014], [6.027, 9.98, 8.451], [9.657, 0.68, 8.131], [10.071, 3.088, 11.62], [5.428, 6.012, 7.691], [2.886, 7.628, 7.927], [1.308, 4.886, 8.213], [4.04, 3.45, 12.101], [1.515, 6.432, 10.464], [9.919, 5.189, 6.42], [6.715, 0.305, 9.601], [10.131, 5.513, 12.728], [6.574, 5.019, 8.328], [10.076, 2.051, 8.925], [5.82, 3.424, 6.004], [1.69, 2.728, 10.273], [6.848, 0.871, 11.076], [3.936, 2.026, 12.757], [3.163, 5.806, 13.534], [6.456, 7.503, 5.646], [3.63, 0.944, 10.117], [9.853, 5.086, 10.05], [7.07, 8.876, 7.86], [3.503, 6.707, 12.214], [6.57, 4.045, 11.274], [6.406, 4.859, 9.896], [9.482, 4.64, 11.543], [0.46, 0.92, 14.826], [9.551, 10.099, 10.908], [3.097, 2.569, 8.036], [2.08, 8.963, 5.84], [1.762, 10.338, 6.671], [2.645, 7.499, 6.322], [8.332, 1.097, 7.32], [2.472, 10.2, 8.115], [7.482, 9.965, 5.5], [10.321, 6.966, 8.37], [2.768, 8.671, 10.401], [4.007, 6.961, 5.633], [0.565, 5.858, 9.295], [1.852, 1.788, 14.614], [2.395, 1.121, 5.916], [9.463, 10.036, 9.27], [3.978, 3.525, 10.464], [0.201, 0.15, 7.0], [9.241, 6.435, 7.249], [7.943, 5.784, 7.94], [0.239, 2.123, 10.44], [3.154, 8.936, 8.848], [1.634, 8.337, 12.586], [3.157, 2.374, 9.634], [5.884, 4.93, 5.348], [5.368, 4.001, 19.953], [5.37, 7.501, 19.946], [7.895, 0.507, 20.147], [8.045, 5.786, 16.61], [7.892, 7.506, 20.144], [4.111, 0.501, 21.53], [5.266, 0.592, 17.786], [9.361, 4.003, 21.542], [2.641, 7.498, 20.137], [4.071, 5.819, 14.849], [3.69, 7.82, 16.866], [0.12, 0.514, 19.949], [9.354, 5.758, 18.075], [1.713, 6.053, 14.285], [4.112, 3.999, 21.536], [6.085, 0.067, 14.076], [0.016, 7.588, 17.785], [5.401, 2.253, 21.91], [1.676, 4.053, 16.265], [0.117, 4.001, 19.959], [9.361, 7.504, 21.531], [5.284, 7.298, 17.846], [0.104, 4.094, 17.763], [2.962, 2.247, 21.965], [1.066, 9.302, 18.321], [8.491, 0.498, 16.552], [0.153, 9.256, 21.893], [3.364, 0.344, 17.248], [1.529, 9.252, 20.426], [0.119, 7.5, 19.948], [2.645, 0.504, 20.14], [2.962, 9.249, 21.951], [9.474, 4.354, 15.857], [10.012, 0.363, 17.972], [8.227, 2.426, 15.879], [6.942, 4.056, 16.335], [8.211, 5.759, 21.964], [9.364, 0.505, 21.534], [5.372, 0.511, 19.951], [1.525, 2.251, 20.439], [7.611, 9.302, 14.378], [5.401, 9.252, 21.898], [4.36, 2.604, 16.975], [6.777, 5.754, 20.436], [2.478, 2.117, 16.656], [7.893, 4.004, 20.156], [8.37, 0.548, 11.521], [2.963, 5.754, 21.962], [5.566, 3.964, 17.797], [6.78, 9.256, 20.434], [1.471, 2.437, 18.325], [1.22, 7.551, 16.186], [7.662, 9.087, 16.363], [6.516, 2.158, 18.307], [4.11, 7.498, 21.526], [1.525, 5.748, 20.438], [8.214, 9.254, 21.962], [2.632, 6.052, 16.371], [0.152, 5.756, 21.91], [6.777, 2.255, 20.441], [9.055, 9.056, 17.976], [6.583, 7.287, 16.357], [4.121, 9.91, 14.105], [1.396, 5.835, 18.22], [6.684, 5.722, 18.326], [6.259, 9.217, 18.291], [5.901, 10.279, 16.131], [6.9, 1.797, 14.586], [8.213, 2.254, 21.97], [5.401, 5.752, 21.902], [0.153, 2.251, 21.913], [2.642, 4.0, 20.153], [4.202, 5.46, 17.632], [2.589, 9.377, 15.689], [5.817, 0.127, 12.062], [9.108, 7.442, 15.963], [3.167, 0.057, 12.1], [9.426, 2.445, 17.748], [0.789, 0.652, 16.435], [9.792, 1.994, 14.575], [0.672, 3.952, 14.061], [10.144, 7.871, 13.593]]}, "notes_on_the_results": {"known_limit": "Where our DFT code holds a lanthanide's 4f shell in the core, it uses pslibrary's PAW files with an added f projector. That projector was set by agreement with VASP, so a repeat in VASP isn't wholly independent. "}, "run_times": ["melt and quench of 2 cells with the learned potential PET-MAD, 64 runs (154 atoms): 2,827 to 5,290 s each on 4 vCPUs (AMD EPYC).", "r²SCAN relaxation in our DFT code, 128 runs (154 atoms): 116 to 854 s each on 16 vCPUs (AMD EPYC, Intel Xeon).", "HSE06 single point in our DFT code, 4 runs (154 atoms): 492 to 603 s each on 16 vCPUs (AMD EPYC)."]}